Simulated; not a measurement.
{"formula": "Rb2MoIBr5", "space_group": "I4mm", "property": "relaxed structure and formation energy", "method": {"name": "r²SCAN+U+rVV10 (U = 2.7 eV on Mo)", "program": "dft", "known_error": "On oxides and halides with a U in our tests, it missed measured formation enthalpies by 0.03 eV per atom and volumes by 2% on average. Its competing phases and elements may have used any of our builds. Put on one zero, their energies agreed within 0.13 meV per atom in nine of ten, but about one magnetic run in fifty ended in another state."}, "notes": ["A learned potential took the relaxation's first steps, and DFT finished it. No distortion of lower symmetry was looked for, except any that an order of spins or orbitals brings, so the crystal may be unstable against one.", "The values with spin–orbit coupling rest on a further run, with no atom moved and the spins started along c. All the others leave it out.", "The hull is built from a list of measured and predicted phases of these elements, in the same method. Most of those were relaxed by a learned potential and then loosely by DFT, which in a few left the potential's cell as it was.", "The energies of the metals with a U, and of O₂, F₂ and Cl₂, each have a shift that is fitted to measured formation enthalpies.", "A label such as Br1 counts that element's sites, in the structure's order.", "The formation energy is relative to bcc Rb, Mo's fitted energy, solid I₂ and solid Br₂.", "Our list of phases has no other structure of this formula, so none was compared.", "Its gap is called direct or indirect in the zone of the magnetic cell, which is twice as large as the crystal's primitive cell and folds its bands.", "Its two gaps alone don't show whether spin–orbit coupling has inverted the bands.", "r²SCAN+U+rVV10 can choose the wrong magnetic order, or give one to a crystal that really has none."], "caution": "Some of these results are doubtful; see the notes after them.", "structure": {"cell": {"a": 7.367, "c": 11.134}, "sites": [["Rb", "4b", 0, 0.5, 0], ["Mo", "2a", 0, 0, 0.2494], ["I", "2a", 0, 0, 0.4997], ["Br", "2a", 0, 0, 0.0149], ["Br", "8c", 0.2438, 0.2438, 0.2512]], "relaxed_in": "r²SCAN+U+rVV10 (U = 2.7 eV on Mo)", "before_relaxation": {"source": "a calculated one from the Alexandria database", "space_group": "I4mm", "cell": {"a": 7.712, "c": 10.938}, "sites": [["Rb", "4b", 0, 0.5, 0], ["Mo", "2a", 0, 0, 0.2499], ["I", "2a", 0, 0, 0.5035], ["Br", "2a", 0, 0, 0.0148], ["Br", "8c", 0.2349, 0.2349, 0.2513]]}}, "values": {"formation_energy_eV_per_atom": -1.253, "energy_above_hull_meV_per_atom": 65, "band_gap_eV": 0.59, "gap_is_direct": true, "least_direct_gap_eV": 0.59, "density_g_per_cm3": 4.36, "volume_Å3_per_atom": 33.57, "magnetic_order": "antiferromagnetic", "kind_of_order_is_decided_in_this_method": true, "net_moment_μB_per_formula_unit": 0.0, "formation_energy_with_spin_orbit_eV_per_atom": -1.248, "band_gap_with_spin_orbit_eV": 0.39, "dimensions_of_bonding": 3, "is_polar": true, "nearest_neighbours_Å": {"Mo–Br": 2.54, "Mo–I": 2.79, "Rb–I": 3.68}, "neighbours": {"Rb": "2 I at 3.68 Å and 10 Br (2 at 3.69, 4 at 3.80 and 4 at 3.82 Å) [RbI₂Br₁₀ cuboctahedron]", "Mo": "5 Br (4 at 2.54 and 1 at 2.61 Å) and 1 I at 2.79 Å [MoBr₅I octahedron]", "I": "1 Mo at 2.79 Å and 4 Rb at 3.68 Å", "Br1": "1 Mo at 2.61 Å and 4 Rb at 3.69 Å", "Br2": "1 Mo at 2.54 Å and 4 Rb (2 at 3.80 and 2 at 3.82 Å)"}, "lowest_mixture_of_other_formulas": [{"formula": "Rb3Mo2Br9", "space_group": "P6_3/mmc", "share_of_atoms": 0.778, "formation_energy_eV_per_atom": -1.406, "structure_is_from": "the Materials Project"}, {"formula": "RbI2Br", "space_group": "Pnma", "share_of_atoms": 0.222, "formation_energy_eV_per_atom": -1.008, "structure_is_by_analogy": true}], "energy_above_that_mixture_meV_per_atom": 65}, "notes_on_the_results": {"notes": ["Occupations of the d shells' natural orbitals, out of 1 for each spin, with U = 2.7 eV on Mo: Mo, majority 0.99 × 2, 0.51, 0.48, 0.31 and minority 0.41 × 2, 0.18, 0.14 × 2.", "The electrons with a U may settle in several states, and this is the lowest that a search found in this cell.", "The gap in r²SCAN+U+rVV10 may be too narrow, but a U on Mo or W can also open a gap in a crystal that is really a metal."]}, "run_times": {"relaxation_and_ground_state": ["The learned potential PET-MAD, first guess at the structure, which DFT may not use (9 atoms): 11 s on 4 vCPUs (AMD EPYC).", "r²SCAN+U+rVV10 single point, 3 runs (9 atoms): from 12 s (75 k-points, light settings) to 47 s (3×3×3 k-mesh, spin-polarised) on 4 vCPUs (Intel Xeon), summing to 1.8 min.", "r²SCAN+U+rVV10 search for the lowest filling of the orbitals, 2 runs (spin-polarised, light settings): 26 s (18 atoms, 4 k-points) and 27 s (9 atoms, 2×2×2 k-mesh) on 4 vCPUs (Intel Xeon).", "r²SCAN+U+rVV10 relaxation (9 atoms, 75 k-points, spin-polarised, 5 steps): 8 s on 16 vCPUs (AMD EPYC).", "r²SCAN+U+rVV10 single point, 7 runs (spin-polarised): from 12 s (9 atoms, 4×4×4 k-mesh, light settings) to 24 s (9 atoms, 128 k-points) on 4 vCPUs, summing to 2.1 min.", "r²SCAN+U+rVV10 single point, 3 runs (18 atoms, spin-polarised): from 5 s (32 k-points, light settings) to 9 s (64 k-points) on 16 vCPUs (AMD EPYC), summing to 21 s.", "r²SCAN+U+rVV10 single point with band energies, 3 runs (18 atoms, spin-polarised): from 18 s (64 k-points, bands at 43 k-points) to 22 s (64 k-points, bands at 12 k-points) on 16 vCPUs, summing to 61 s.", "r²SCAN+U+rVV10+SOC single point with band energies, 2 runs (18 atoms, 36 k-points): 16 s (bands at 10 k-points) and 58 s (with a search for the band edges over many further k-points) on 16 vCPUs.", "Together these used 64 vCPU-minutes."]}}